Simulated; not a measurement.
{"formula": "GdS2", "space_group": "P2_1/c", "property": "refractive index and optical absorption", "method": {"name": "r²SCAN by independent particles, moved to HSE06's gap, without excitons, local fields, phonons or spin–orbit coupling", "program": "dft", "known_error": "We have no test on magnets, and in our tests on 54 other crystals with direct gaps over 1.2 eV, it missed the refractive index measured below the gap by 3% on average."}, "notes": ["The onsets share the error of HSE06's gap. In our tests on 150 semiconductors to which it gave 1 to 4 eV, HSE06 missed the measured gap by 0.3 eV on average, and was up to about 1 eV too narrow in ionic ones.", "The remaining notes are on the crystal's structure and ground state.", "r²SCAN can choose the wrong magnetic order, or give one to a crystal that really has none."], "caution": "Some of these results are doubtful; see the notes after them.", "values": {"refractive_index_at_long_wavelengths": 2.89, "electronic_permittivity": 8.35, "refractive_index_at_589_nm": 3.28, "refractive_index_at_589_nm_by_polarisation": {"along a": 2.89, "along b": 3.25, "along c": 3.66}, "birefringence_at_long_wavelengths": 0.415, "birefringence_at_589_nm": 0.768, "abbe_number": null, "onset_of_direct_absorption_at_1_per_μm_eV": 2.3, "onset_above_band_gap_eV": 1.17, "onset_of_direct_absorption_at_10_per_μm_eV": 2.47, "direct_absorption_at_589_nm_per_μm": 0.048, "efficiency_of_an_ideal_solar_cell_0.5_μm_thick_by_direct_absorption_percent": 6.8}, "structure": {"cell": {"a": 7.956, "b": 3.952, "c": 7.915, "beta": 90.15}, "sites": [["Gd", "4e", 0.2243, 0.2112, 0.3706], ["S", "4e", 0.1321, 0.7377, 0.1257], ["S", "4e", 0.4967, 0.6584, 0.3906]], "relaxed_in": "r²SCAN", "starting_structure": "a calculated one from the Materials Project"}, "ground_state": {"method": "r²SCAN", "program": "dft", "energy_above_hull_meV_per_atom": 5, "magnetic_order": "antiferromagnetic"}, "notes_on_the_results": {"notes": ["Every transition is moved up by 0.46 eV, which makes the least direct gap 1.89 eV, as in HSE06. The band gap in HSE06 is 1.13 eV, and without phonons nothing is absorbed between the two.", "The transition across r²SCAN's least direct gap, at Γ, is forbidden or nearly so: its Kane energy 2|p|²/m is under 0.01 eV. The first transition at that point whose mean Kane energy is 1 eV or more lies 1.46 eV higher.", "Direct absorption that is under 1 per μm, but can still matter in a thick piece, begins at the least direct gap of 1.89 eV.", "Some polarisation reaches 1 per μm at 2.29 eV, and at 2.44 eV all of them do, a spread of 0.16 eV. The first polarisation lies along c and the last along a, 89° apart.", "Up to 9 eV, the mean ε₂, smoothed, has peaks of 8.2 at 3.5 eV and 11 at 6.2 eV.", "Light of 589 nm lies above the direct gap, so the index there is the real part of a complex one, which we haven't tested and which can change fast with the wavelength. The mean index rises by 0.2704 from 656 to 486 nm, for an Abbe number of 8.4, which doesn't count, since the crystal absorbs at or near those wavelengths.", "Sunlight (AM1.5G) offers 43.6 mA/cm² above the band gap of 1.13 eV, of which a film 500 nm thick on a mirror, with no reflection at its front, absorbs 9.4 by direct transitions. With only the radiative loss of a perfect absorber with that gap, a film's efficiency would be 6.8%. With so indirect a gap a real film also absorbs with a phonon's help, as silicon does, and could be far more efficient.", "In a magnet one shift for all transitions is crude, and those within an ion's own shell, which colour many such crystals, are missing. Local fields, which are strong in a molecule or a molecular ion, would lower the index most along its bonds, and can halve the birefringence. r²SCAN misplaces the f levels of Gd, so the transitions from or to them are unreliable.", "The remaining notes are on the crystal's structure and ground state.", "At its size, the gap in r²SCAN is typically 20 to 40% too narrow, by our tests, and can be under half the real one."]}, "run_times": {"this_property": ["HSE06 single point (12 atoms, 36 k-points, spin-polarised): 62 s on 16 vCPUs (AMD EPYC).", "PBEsol+U single point, 2 runs (12 atoms, 12 k-points, spin-polarised): 10 to 17 s each on 4 vCPUs (Intel Xeon).", "PBEsol+U search for the lowest filling of the orbitals (12 atoms, 12 k-points, spin-polarised, light settings): 44 s on 4 vCPUs (Intel Xeon Platinum 8488C).", "HSE06 single point (12 atoms, 36 k-points, spin-polarised): 91 s on 16 vCPUs (AMD EPYC).", "r²SCAN single point with independent-particle optics, 2 runs (12 atoms, 168 k-points, spin-polarised): 67 s (1 k-point for the optics, 66 empty bands) and 11 min (96 empty bands) on 16 vCPUs (AMD EPYC).", "Together these used 3.9 vCPU-hours."]}}